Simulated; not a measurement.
{"formula": "ScAu2Al", "space_group": "Fm-3m", "property": "shifts of the vibrations at Γ with pressure", "method": {"name": "harmonic modes at Γ, from force constants by perturbation theory in r²SCAN, in cells with 2% less and more volume, with the shape and atoms relaxed", "program": "The DFT code, with our own scripts for the modes and their slopes", "known_error": "In our only test on a metal, Sb, the slope was nearly twice the measured one, while in 14 insulators without moments, half of 62 measured slopes, all under 10 cm⁻¹ per GPa, were met within 0.4."}, "notes": ["A Grüneisen parameter is −d ln ν/d ln V, and a slope is that times the frequency over the bulk modulus, both at zero pressure and 0 K.", "In our tests, two codes' Grüneisen parameters differed by up to 0.15 for lines above 170 cm⁻¹, and mostly by up to 0.4 for those from 90 to 150, and none under 90 was compared. For a line near 90 cm⁻¹ that pressure softens fast, they were −5.9 and −4.4.", "In our tests on 20 non-magnetic metals in r²SCAN, 1.5 times the k-points along each axis changed the highest line's Grüneisen parameter by 3% or less in 18, and by 10 and 14% in the other two.", "The k-points can move a metal's low modes far: in our tests a denser mesh raised one by half in one metal, and made a large imaginary one real in another.", "The values leave out spin–orbit coupling."], "caution": "Some of these results are doubtful; see the notes after them.", "values": {"highest_mode_slope_cm-1_per_GPa": 4.1, "highest_mode_gruneisen_parameter": 2.22, "least_gruneisen_parameter_of_modes_from_50_cm-1": 2.22, "modes": [{"frequency_cm-1": 62, "symmetry": "T2g", "allowed_in": "Raman", "gruneisen_parameter": 3.3, "slope_cm-1_per_GPa": 1.6, "kinetic_energy_and_motion": "Au 100%"}, {"frequency_cm-1": 157, "symmetry": "T1u", "allowed_in": "infrared", "gruneisen_parameter": 3.4, "slope_cm-1_per_GPa": 4.2, "kinetic_energy_and_motion": "Al 61%, Sc 25%"}, {"frequency_cm-1": 236, "symmetry": "T1u", "allowed_in": "infrared", "gruneisen_parameter": 2.22, "slope_cm-1_per_GPa": 4.1, "kinetic_energy_and_motion": "Sc 65%, Al 33%"}], "bulk_modulus_GPa": 129}, "structure": {"cell": {"a": 6.549}, "sites": [["Sc", "4a", 0, 0, 0], ["Au", "8c", 0.25, 0.25, 0.25], ["Al", "4b", 0.5, 0.5, 0.5]], "relaxed_in": "r²SCAN", "starting_structure": "a calculated one from the Materials Project"}, "ground_state": {"method": "r²SCAN", "program": "dft", "energy_above_hull_meV_per_atom": 30, "magnetic_order": "none"}, "notes_on_the_results": {"notes": ["If it's really a metal, free electrons largely hide the infrared lines.", "A separate calculation of its harmonic spectrum, by frozen waves, found no imaginary mode at its own wavevectors."]}, "run_times": {"this_property": ["r²SCAN relaxation in a fixed cell, 3 runs (4 atoms, 14×14×14 k-mesh, 1 step): 9 to 10 s each on 4 vCPUs (AMD EPYC), summing to 29 s.", "r²SCAN DFPT Γ-point phonons with their ground state, 3 runs (4 atoms, 14×14×14 k-mesh): 81 to 90 s each on 16 vCPUs (AMD EPYC), summing to 4.2 min.", "Together these used 69 vCPU-minutes."]}}